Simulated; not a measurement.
{"formula": "Sr2PtH6", "space_group": "Cmce", "property": "orbital make-up of the electronic states", "method": {"name": "r²SCAN, with Löwdin's projections of the states", "program": "our DFT code", "known_error": "In our tests on 61 crystals, our DFT code and VASP agreed within 0.05 eV on a centre and 1 point on a share nine times in ten, but another choice of orbitals often changes a share by 10 to 60% of itself, and typically moves a centre by 0.1 eV, or by 0.3 for an early metal's d and 0.7 for a metal's p."}, "notes": ["Our DFT code projects the states on free atoms' orbitals, made orthogonal by Löwdin's method, and our own script averages over energy, so counts and shares are approximate.", "A shell's centre is the mean energy of the middle 80% of its filled states, over all its element's atoms, and its marks are the means around their 10% and 90% points. Its count includes its share of the bonds, so a formally empty shell has one too.", "Energies are from the valence-band top, and states are counted down to −12 eV. A shell may have gaps between its marks, so its centre is a mean and needn't be a level. Weight in a distant band can pull a mark far out, and the centre too.", "The shares of the highest filled and the lowest empty state are means over any states that are degenerate with them. Those within 0.3 eV can differ, since a flatter band nearby can outweigh that state.", "The rest of the states lies in shells that aren't named, such as most elements' outer s, or in no orbital, as between the atoms. Most metals' empty p shells aren't projected on, so their neighbours' counts and shares take in part of that weight.", "The empty d shell of Sr is projected on for the shares, and not for the counts.", "The d shell of Sr is wide enough to take in part of the neighbours' states, so its weight in the filled states can be too high.", "These states are calculated without spin–orbit coupling, which would split Pt 5d.", "The remaining notes are on the crystal's structure and ground state.", "The gap in r²SCAN is typically 20 to 30% too narrow, by our tests."], "structure": {"cell": {"a": 13.767, "b": 5.621, "c": 5.621}, "sites": [["Sr", "8d", 0.3544, 0, 0], ["Pt", "4a", 0, 0, 0], ["H", "8d", 0.1199, 0, 0], ["H", "8e", 0.25, 0.2494, 0.25], ["H", "8f", 0, 0.2119, 0.7878]], "relaxed_in": "r²SCAN", "starting_structure": "a calculated one from the Materials Project"}, "values": {"filled_shells": {"Pt 5d": {"electrons_per_atom": 9.1, "centre_eV": -3.19, "lower_mark_eV": -6.4, "upper_mark_eV": -1.7}, "H 1s": {"electrons_per_atom": 1.4, "centre_eV": -3.47, "lower_mark_eV": -6.9, "upper_mark_eV": -1.6}}, "shares_within_0.3_eV_of_the_valence_band_top_percent": {"Pt 5d": 45, "H 1s": 29, "Sr 4d": 14, "the rest": 12}, "shares_within_0.3_eV_of_the_conduction_band_bottom_percent": {"Sr 4d": 46, "Pt 5d": 21, "H 1s": 17, "the rest": 16}, "shares_of_the_highest_filled_state_percent": {"Pt 5d": 45, "H 1s": 30, "Sr 4d": 14, "the rest": 12}, "shares_of_the_lowest_empty_state_percent": {"Sr 4d": 50, "Pt 5d": 21, "H 1s": 13, "the rest": 15}}, "ground_state": {"method": "r²SCAN", "program": "our DFT code", "energy_above_hull_meV_per_atom": 0, "magnetic_order": "none"}, "run_times": {"this_property": ["Our DFT code, r²SCAN single point with density of states, 2 runs (18 atoms, 5×5×5 k-mesh, 1,210-point k-mesh for the density of states): 14 to 29 s each on 16 vCPUs.", "Of these, the runs added for the analysis of the shells (methods run: r²SCAN) used 7.7 vCPU-minutes.", "Of these, the runs added for the analysis of the band edges (methods run: r²SCAN) used 3.7 vCPU-minutes.", "A calculation may also rest on runs that weren't added for it."]}}